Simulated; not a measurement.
{"formula": "LaCuOSe", "space_group": "P4/nmm", "property": "the band gap in the modified Becke–Johnson potential, a semilocal stand-in for a hybrid", "method": {"name": "the mBJ potential, starting from the crystal as relaxed in r²SCAN", "program": "VASP 6.6.1", "in_general": "Tran and Blaha's potential (2009) is made for gaps. It is self-consistent on the ground state's structure and magnetic order, without spin–orbit coupling. In our tests against measured gaps, it erred by 0.2 eV without bias for 29 common s–p semiconductors, where r²SCAN was 0.55 too low. mBJ averaged 0.7 too low for wide-gap insulators, 0.4 for empty d shells and 1.3 for copper(I). Open d shells can be far off. VASP gives the potential and its levels, and our own scripts find the band edges."}, "structure": {"origin_choice": 2, "cell": {"a": 4.057, "c": 8.815}, "sites": [["La", "2c", 0.25, 0.25, 0.3596], ["Cu", "2a", 0.75, 0.25, 0], ["O", "2b", 0.75, 0.25, 0.5], ["Se", "2c", 0.25, 0.25, 0.8331]], "relaxed_in": "r²SCAN", "starting_structure": "a measured one from the Crystallography Open Database"}, "values": {"band_gap_in_mBJ_in_eV": null, "excess_of_the_least_direct_gap_over_the_band_gap_in_mBJ_in_eV": null}, "notes_on_the_results": {"notes": ["Band gap in mBJ, by VASP, on the structure that r²SCAN gave: not settled, since the electrons did not reach self-consistency. VASP's last run ended with a residual of 354 in the density, where under 0.02 is needed."]}, "run_times": {"this_calculation": ["VASP, mBJ ground state and band-edge search, with its SCF unconverged (8 atoms, 64 k-points): 2.6 min on 16 vCPUs (AMD EPYC)."]}}